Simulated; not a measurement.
{"formula": "NH4Y(C2O4)(SO4)·H2O", "space_group": "P2_1/c", "property": "doping limits", "method": {"name": "r²SCAN+rVV10 supercells of the charged native defects, at one k-point, corrected for their size, and set against HSE06's band edges", "program": "VASP 6.6.1, with our DFT code for the band edges and the permittivity, and pydefect 0.10.1 for the correction", "known_error": "Where two crystals' limits differed by 0.75 eV or more, the one with the lower value had reached the higher measured carrier density in 26 of 26 p-type pairs, mostly against three oxides, and 36 of 47 n-type ones, and in wide gaps the limits can be too hopeful by 0.7 eV or more."}, "notes": ["A limit is the Fermi level at which the first of these native defects costs nothing, and says nothing of whether a dopant dissolves or is shallow.", "The remaining notes are on the crystal's structure and ground state.", "The gap in r²SCAN+rVV10 is typically 20 to 30% too narrow, by our tests."], "structure": {"cell": {"a": 6.527, "b": 8.508, "c": 14.567, "beta": 113.03}, "sites": [["N", "4e", 0.0379, 0.156, 0.3061], ["H", "4e", 0.0403, 0.0309, 0.9253], ["H", "4e", 0.0349, 0.5932, 0.258], ["H", "4e", 0.0838, 0.6884, 0.1685], ["H", "4e", 0.1139, 0.2489, 0.7896], ["H", "4e", 0.1524, 0.086, 0.3586], ["H", "4e", 0.2771, 0.0277, 0.9242], ["Y", "4e", 0.3309, 0.244, 0.5875], ["C", "4e", 0.365, 0.531, 0.7334], ["C", "4e", 0.4138, 0.036, 0.7793], ["S", "4e", 0.2671, 0.6669, 0.0268], ["O", "4e", 0.0522, 0.7384, 0.963], ["O", "4e", 0.1844, 0.0832, 0.9528], ["O", "4e", 0.2155, 0.0523, 0.1711], ["O", "4e", 0.2558, 0.0051, 0.5062], ["O", "4e", 0.266, 0.1262, 0.7236], ["O", "4e", 0.3134, 0.6939, 0.1329], ["O", "4e", 0.3499, 0.6076, 0.8038], ["O", "4e", 0.3968, 0.5528, 0.3452], ["O", "4e", 0.4461, 0.7392, 1.0032]], "relaxed_in": "r²SCAN+rVV10", "starting_structure": "a calculated one from the Materials Project"}, "values": {"host_band_gap_eV": 5.23, "p_type_limit_above_valence_band_eV": null, "n_type_limit_below_conduction_band_eV": null, "growth_for_these_limits": "the only one that competing phases leave"}, "ground_state": {"method": "r²SCAN+rVV10", "program": "our DFT code", "energy_above_hull_meV_per_atom": 12, "magnetic_order": "none"}, "notes_on_the_results": {"notes": ["The limits are from vacancies of N, H, Y, C, S and O; the vacancies of whole NH₄, H₂O, C₂O₄ and SO₄ groups; interstitial N, H, Y, C, S and O; the antisites Y on N, Y on H, Y on C, Y on S, Y on O, N on Y, N on H, N on C, N on S, N on O, H on Y, H on N, H on C, H on S, H on O, C on Y, C on N, C on H, C on S, C on O, S on Y, S on N, S on H, S on C, S on O, O on Y, O on N, O on H, O on C and O on S. Of the sites of H and O, only three each were calculated. Net charges are in brackets, with any spin. The elements' usual charges are no guide here, so each is taken with its electrons paired at growing charges of both signs, up to one that is too great for it, and beyond 4 only as far as its ions' full charges lead. One that involves only Y keeps its usual charge, though. Unpaired electrons are tried where one of those states has a level for them. A listed state needn't be the defect's stable one anywhere in the gap, and at a high charge may include carriers that the host traps beside it. A defect that rebuilds its bonds in a way that wasn't calculated may cost less, which would make a limit too hopeful. No group was calculated as an interstitial. The supercell has 160 atoms, and its images lie 10.7 Å apart. There, at one mean-value k-point, away from Γ, VASP relaxed 671 defect structures with PBEsol, and then, with r²SCAN+rVV10, each defect's best at each charge that it held. A relaxation stops, often at its first step in the second functional, once it is predicted to gain under 4 meV more in the first or 8 meV in the second, and that gain is counted. One that runs out of steps may have up to 50 meV left. The size correction (after Kumagai and Oba) uses a static permittivity of 6.4 to 9.0 by axis.", "Aligned by the mean electrostatic potential, HSE06's valence-band top lies 0.81 eV below r²SCAN+rVV10's, and its conduction-band bottom 0.52 eV above r²SCAN+rVV10's, whose gap is 3.89 eV with the supercell's settings. HSE06 can make a gap this wide too narrow, and both limits too hopeful. In our tests the limits were up to 0.7 eV too hopeful in main-group oxides and nitrides, and the gaps fell shortest in salts, while those of titanates and a tantalate were about right. The chemical potentials are bounded by the crystal's competing phases, calculated in our DFT code with r²SCAN+rVV10 at 0 K, and by H₂, N₂ and O₂ at 1000 K and 1 bar, with free energies from CODATA and the NIST-JANAF tables. Any lower form of its own formula is ignored. These energies put the crystal 12 meV per atom above its competing phases of other formulas, which is within the functional's error, so it is taken as level with them, which narrows the chemical potentials' range or fixes them.", "p-type limit: not settled, since a calculation gave no energy for the S vacancy (2+) and Y on S (3+) and the atoms didn't settle around the C₂O₄ vacancy (2+), which might pin first. The structures that did settle put it at 1.93 eV or more, counted from the valence-band top into the gap. With the Fermi level at that value, interstitial H (+) costs nothing. This is with chemical potentials, counted from the elements at 0 K, of −0.45 eV for N, −0.59 eV for H, −7.90 eV for Y, 0.00 eV for C, −0.01 eV for S and −2.08 eV for O, in equilibrium with elemental C, solid CO₂ from the Materials Project, solid Y₂(CO₃)₃ (structure by analogy), solid NH₄HCO₃ from the Materials Project, solid Y₂(SO₄)₃·8H₂O from the Materials Project and solid NH₄Y(SO₄)₂·H₂O. By these energies the crystal can't form from H₂, N₂ and O₂ at 1000 K and 1 bar (−0.71 eV for H, −1.03 eV for N and −1.10 eV for O). The limit depends on how stable solid Y₂(CO₃)₃ really is, for which only a predicted structure was used.", "In that growth, with the Fermi level at the valence-band top, the formation energies, in the order in which the donors would pin it, are −1.93 eV for interstitial H (+), −1.73 eV for O on N (+), −2.73 eV for the SO₄ vacancy (2+), −3.72 eV for interstitial Y (3+), −1.18 eV for H on O (+), −2.26 eV for the O vacancy (2+), −2.20 eV for S on C (2+), −0.50 eV for S on N (+), −1.41 eV for S on H (3+), −0.34 eV for N on O (+), −0.32 eV for S on C (+, spin 1/2), −0.48 eV for interstitial Y (2+, spin 1/2), −0.45 eV for interstitial C (2+), −0.41 eV for S on H (2+, spin 1/2), −0.11 eV for the N vacancy (+), 0.03 eV for H on Y (3+, spin 1/2), 0.30 eV for S on H (+), 0.37 eV for the O vacancy (+, spin 1/2), 0.77 eV for interstitial S (2+), 1.23 eV for H on C (3+), 0.86 eV for H on C (2+, spin 1/2), 0.95 eV for Y on O (2+, spin 1/2), 1.54 eV for N on H (2+), 0.93 eV for the SO₄ vacancy (+, spin 1/2), 0.98 eV for C on H (+), 0.99 eV for N on C (+), 2.88 eV for C on S (2+), 2.13 eV for interstitial N (+), 4.53 eV for O on C (2+), 2.32 eV for the H vacancy (+), 2.47 eV for N on H (+, spin 1/2), 2.80 eV for interstitial O (+, spin 1/2), 5.63 eV for N on S (2+, spin 1/2), 3.24 eV for O on H (+), 4.27 eV for C on S (+, spin 3/2), 4.59 eV for Y on O (+) and 4.83 eV for O on C (+, spin 1/2). Where a defect costs more at a greater charge, by these energies it never takes that charge with the Fermi level in the gap. For a lower form of the H vacancy (+), the C vacancy (+), a lower form of the O vacancy (2+), interstitial N (3+), a lower form of interstitial C (2+), interstitial C (4+), interstitial C (+), a lower form of interstitial S (2+), interstitial S (4+), interstitial S (6+), interstitial S (+), interstitial O (2+), Y on N (2+), Y on N (4+), Y on H (2+), Y on H (4+), Y on C (+), Y on C (3+), Y on S (+), a lower form of Y on O (+), Y on O (3+), Y on O (5+), N on Y (2+), a lower form of N on H (2+), N on H (4+), N on S (+), N on O (3+), H on Y (2+), H on N (2+), H on C (+), a lower form of H on C (3+), H on S (+), H on S (3+), C on Y (+), C on Y (3+), C on H (3+), C on O (2+), C on O (4+), S on Y (+), S on Y (3+), S on N (3+), S on H (5+), a lower form of S on H (2+, spin 1/2), a lower form of S on C (2+), S on O (2+), O on Y (+), O on Y (3+), a lower form of O on H (+), O on S (2+) and O on S (4+) there is only a rough estimate from PBEsol, by which each would pin the Fermi level later. Interstitial H (+) has 1 O at 1.06 Å.", "n-type limit: not settled, since a calculation gave no energy for the S vacancy (4−) and the S vacancy (6−) and the atoms didn't settle around one form of the H vacancy (−), H on Y (2−) and one form of H on C (−), which might pin first. The structures that did settle put it at 1.26 eV or more, counted from the conduction-band bottom into the gap. With the Fermi level at that value, the NH₄ vacancy (−) costs nothing. This is in the same growth. The limit depends on how stable solid Y₂(CO₃)₃ really is, for which only a predicted structure was used.", "In that growth, with the Fermi level at the conduction-band bottom, the formation energies, in the order in which the acceptors would pin it, are −1.26 eV for the NH₄ vacancy (−), −1.15 eV for H on C (−), −1.18 eV for the C vacancy (2−), −0.41 eV for the H vacancy (−), 0.05 eV for C on N (−), 0.30 eV for C on S (2−), 0.36 eV for S on O (2−), 0.28 eV for S on O (−, spin 1/2), 0.90 eV for H on C (3−), 0.80 eV for N on O (−), 0.95 eV for O on N (−), 1.01 eV for the C vacancy (−, spin 1/2), 1.44 eV for H on O (−), 1.54 eV for S on H (−), 1.90 eV for N on C (−), 1.99 eV for S on N (−), 4.15 eV for Y on H (2−, spin 1), 2.43 eV for C on S (−, spin 1/2), 2.61 eV for interstitial H (−), 2.75 eV for interstitial N (−), 2.85 eV for O on H (−), 2.98 eV for N on H (−, spin 1/2), 3.36 eV for C on H (−), 7.31 eV for Y on O (2−, spin 3/2), 4.40 eV for Y on H (−, spin 3/2), 9.13 eV for O on S (2−), 6.04 eV for N on S (−) and 10.98 eV for O on S (−, spin 3/2). Where a defect costs more at a greater charge, by these energies it never takes that charge with the Fermi level in the gap. For the Y vacancy (3−), the N vacancy (−), a lower form of the C vacancy (2−), the S vacancy (2−), the O vacancy (2−), a lower form of interstitial N (−), a lower form of interstitial H (−), interstitial C (2−), interstitial S (2−), interstitial O (2−), Y on N (2−), Y on C (−), Y on C (3−), Y on S (−), Y on S (3−), Y on O (−), N on Y (2−), N on Y (3−), N on H (2−), a lower form of N on C (−), a lower form of N on O (−), H on C (2−), H on S (−), H on S (3−), H on S (5−), C on Y (−), C on Y (3−), a lower form of C on N (−), C on O (2−), S on Y (−), S on Y (3−), a lower form of S on H (−), O on Y (−), O on Y (3−), a lower form of O on H (−), O on H (3−), O on C (2−), O on S (4−) and O on S (3−) there is only a rough estimate from PBEsol, by which each would pin the Fermi level later. Around the NH₄ vacancy (−), its 9 nearest O (at first 2.78 to 3.22 Å away) move about 0.05 Å outwards, its 2 nearest C (at first 3.14 Å away) move by under 0.05 Å on average, and its 2 nearest H (at first 3.23 to 3.30 Å away) move about 0.1 Å inwards, counted from where the group's middle was.", "The N vacancy (3+), the N vacancy (2+), the H vacancy (3+), the H vacancy (2+), the C vacancy (2+), the C vacancy (4+), the C vacancy (3+), the S vacancy (4+), the S vacancy (3+), the O vacancy (4+), the O vacancy (3+), the NH₄ vacancy (+), the H₂O vacancy (2+), the H₂O vacancy (+), the C₂O₄ vacancy (4+), the C₂O₄ vacancy (3+), the SO₄ vacancy (4+), the SO₄ vacancy (3+), interstitial H (3+), interstitial H (2+), interstitial O (4+), interstitial O (3+), Y on N (6+), Y on N (5+), N on Y (4+), N on Y (3+), N on C (3+), N on C (2+), N on S (3+), N on O (2+), H on Y (4+), H on N (4+), H on N (3+), H on O (3+), H on O (2+), C on N (+), C on S (4+), C on S (3+), C on O (6+), C on O (5+), S on N (5+), S on N (4+), S on C (4+), S on C (3+), S on O (4+), S on O (3+), O on N (3+), O on N (2+), O on H (3+), O on H (2+), O on C (4+) and O on C (3+) are left out, since each doesn't hold that charge here, and takes electrons from the valence band or from distant atoms. The N vacancy (3−), the N vacancy (2−), the H vacancy (3−), the H vacancy (2−), the C vacancy (4−), the C vacancy (3−), the O vacancy (4−), the O vacancy (3−), the NH₄ vacancy (3−), the NH₄ vacancy (2−), the H₂O vacancy (2−), the H₂O vacancy (−), the C₂O₄ vacancy (2−), the SO₄ vacancy (2−), the SO₄ vacancy (−), interstitial N (3−), interstitial N (2−), interstitial H (3−), interstitial H (2−), interstitial C (4−), interstitial C (3−), interstitial S (4−), interstitial S (3−), interstitial O (4−), interstitial O (3−), Y on N (4−), Y on N (3−), Y on H (4−), Y on H (3−), Y on O (3−), N on Y (4−), N on H (4−), N on H (3−), N on C (3−), N on C (2−), N on S (3−), N on S (2−), N on O (3−), N on O (2−), H on Y (4−), H on Y (3−), H on N (2−), H on N (−), H on O (3−), H on O (2−), C on N (3−), C on N (2−), C on H (3−), C on H (2−), C on S (4−), C on S (3−), C on O (4−), C on O (3−), S on N (3−), S on N (2−), S on H (3−), S on H (2−), S on C (2−), S on C (−), S on O (4−), S on O (3−), O on Y (5−), O on Y (4−), O on N (3−), O on N (2−), O on C (4−), O on C (3−), O on S (6−) and O on S (5−) are left out, since each doesn't hold that charge here, and gives electrons to the conduction band or to distant atoms. Whether a defect holds a charge was tested only in PBEsol or r²SCAN, so a state that is left out might be held with the Fermi level between r²SCAN's band edge and HSE06's. One of the runs for each of interstitial N (+), interstitial O (2+), N on O (+), C on H (3+), C on S (2+), the H vacancy (3−), N on Y (4−), N on H (2−), H on S (5−), C on O (2−), S on Y (3−), O on Y (3−), O on Y (5−) and O on H (−) gave no usable energy, so a cheaper form may have been missed. A hole or an electron in a wide orbital that is made of a band's own states is taken to move with that band's edge from r²SCAN to HSE06. The formation energies above include that change, which is 0.81 eV for H on Y (3+, spin 1/2)."]}, "run_times": {"this_property": ["Our DFT code, r²SCAN single point, 2 runs (80 atoms): 9 s (18 k-points) and 20 s (48 k-points) on 16 vCPUs (AMD EPYC).", "Our DFT code, r²SCAN single point with band energies, 3 runs (80 atoms): from 13 s (18 k-points, bands at 5 k-points) to 25 s (18 k-points, bands at 42 k-points) on 16 vCPUs (AMD EPYC), summing to 55 s.", "Our DFT code, HSE06 single point with band energies (80 atoms, 8 k-points, bands at 2 k-points): 2.9 min on 32 vCPUs (AMD EPYC).", "Our DFT code, r²SCAN DFPT Γ-point phonons, permittivity and Born charges with their ground state (80 atoms, 18 k-points, further k-points of its own for the field's response): 5.8 min on 16 vCPUs (AMD EPYC).", "pydefect, finite-size charge corrections, 736 runs: 1 to 5 s each on 4 vCPUs, summing to 36 min.", "Our DFT code, r²SCAN DFPT permittivity and Born charges with their ground state (80 atoms, 18 k-points, further k-points of its own for the field's response): 82 s on 16 vCPUs (Intel Xeon).", "Our DFT code, RPA@r²SCAN dielectric matrix at one q-point with its ground state (80 atoms, 2 k-points, 3,106 empty bands, 100 eV screening cutoff): 7.5 min on 16 vCPUs (AMD EPYC).", "Our DFT code, DD-RSH-CAM single point (80 atoms, 8 k-points): 3.3 min on 32 vCPUs (Intel Xeon).", "Our DFT code, DD-RSH-CAM's screened stand-in single point with band energies (80 atoms, 8 k-points, bands at 2 k-points): 5.7 min on 32 vCPUs (Intel Xeon).", "Its runs, timed or not, include those on the perfect crystal, and any on an element, but not those behind its hull of competing phases."]}}